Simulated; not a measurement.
{"formula": "La2Pt4Zn3Ge", "space_group": "P-4m2", "property": "plasma frequency and Fermi velocity", "method": {"name": "r²SCAN", "program": "The DFT code and BoltzTraP2 26.3.1", "known_error": "In our tests on 28 metals, its plasma frequencies missed the measured ones by 13% in the median and were mostly too high, most of all in the magnets Fe and FeSn, at 1.7 and 2.6 times the measured."}, "notes": ["BoltzTraP2 interpolated the bands from 270 irreducible k-points. The sums over the Fermi surface are at 300 K, without spin–orbit coupling. The plasma frequency is Drude's, unscreened. All electrons are taken to have one mean free path λ, which isn't calculated. Correlations that make electrons heavier are left out."], "values": {"plasma_frequency_eV": 4.14, "rms_fermi_velocity_1e5_m_per_s": 5.07, "resistivity_times_mean_free_path_1e-16_ohm_m2": 15.7, "lowest_plasma_frequency_eV": 2.54, "highest_plasma_frequency_eV": 4.74, "resistivity_times_mean_free_path_along_best_axis_1e-16_ohm_m2": 12.5, "resistivity_times_mean_free_path_along_worst_axis_1e-16_ohm_m2": 31.9}, "structure": {"cell": {"a": 4.48, "c": 9.687}, "sites": [["La", "2g", 0, 0.5, 0.2406], ["Pt", "1a", 0, 0, 0], ["Pt", "1b", 0.5, 0.5, 0], ["Pt", "2g", 0, 0.5, 0.6191], ["Zn", "1c", 0.5, 0.5, 0.5], ["Zn", "2g", 0, 0.5, 0.8757], ["Ge", "1d", 0, 0, 0.5]], "relaxed_in": "r²SCAN", "starting_structure": "a calculated one from the Alexandria database"}, "ground_state": {"method": "r²SCAN", "program": "dft", "energy_above_hull_meV_per_atom": 40, "magnetic_order": "none"}, "notes_on_the_results": {"notes": ["The plasma frequency is 4.74 eV in the ab plane and 2.54 along c, with a root mean square of 4.14. On their own k-mesh, these sums have 0.50 states per eV and atom at the Fermi level.", "The resistivity times λ is 12.5 × 10⁻¹⁶ Ω m² in the ab plane and 31.9 along c, with a harmonic mean of 15.7."]}, "run_times": {"this_property": ["r²SCAN single point with band energies (10 atoms, 216 k-points, bands at 50 k-points): 26 s on 4 vCPUs (AMD EPYC).", "r²SCAN single point with band energies, 4 runs (10 atoms, 216 k-points): from 15 s (bands at 126 k-points) to 28 s (bands at 320 k-points) on 16 vCPUs (AMD EPYC), summing to 92 s.", "BoltzTraP2, band interpolation and Boltzmann transport, 3 runs (10 atoms): from 4 s (9 bands, 50 irreducible k-points) to 5 s (10 bands, 270 irreducible k-points) on 4 vCPUs, summing to 14 s.", "Together these used 27 vCPU-minutes."]}}